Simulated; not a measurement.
{"formula": "PbMn2SnO6", "space_group": "R3", "property": "band gap", "method": {"name": "HSE06, without phonons or spin–orbit coupling, but for the values that name the coupling", "program": "dft", "known_error": "In our tests on 44 magnetic insulators of 3d metals, HSE06 missed the measured gap, mostly an edge of absorption, by 0.7 eV on average, and was usually too wide."}, "notes": ["The least direct gap is taken within one spin.", "That is with the moments along c, and is only an estimate, since a magnet's band edges may be other states in the two methods.", "Coordinates of k are in the reciprocal axes of the conventional cell.", "The remaining notes are on the crystal's structure and ground state.", "r²SCAN+U can choose the wrong magnetic order, or give one to a crystal that really has none."], "values": {"band_gap_eV": 1.57, "gap_type": "indirect", "valence_top_at": "zone-boundary point k = (0.5, 0, 0.5)", "conduction_bottom_at": "zone-boundary point k = (0, 0.5, 1)", "least_direct_gap_eV": 1.72, "least_direct_gap_at": "zone-boundary point k = (0, 0.5, 1)", "band_gap_with_spin_orbit_eV": 1.56, "sizes_of_the_largest_moments_within_atomic_spheres_μB": {"Mn": 4.14}}, "structure": {"cell": {"a": 5.351, "c": 14.801}, "sites": [["Pb", "3a", 0, 0, 0], ["Mn", "3a", 0, 0, 0.2211], ["Mn", "3a", 0, 0, 0.7365], ["Sn", "3a", 0, 0, 0.5291], ["O", "9b", 0.0342, 0.6767, 0.8071], ["O", "9b", 0.1058, 0.3356, 0.2912]], "relaxed_in": "r²SCAN+U (U = 1.7 eV on Mn)", "starting_structure": "a calculated one from the Alexandria database"}, "ground_state": {"method": "r²SCAN+U", "program": "dft", "energy_above_hull_meV_per_atom": 106, "band_gap_eV": 0.78, "band_gap_with_spin_orbit_eV": 0.77, "magnetic_order": "ferromagnetic"}, "notes_on_the_results": {"notes": ["Both edges belong to the majority spin.", "The gap with spin–orbit coupling is HSE06's, less the 0.01 eV that the coupling takes from the gap in r²SCAN+U on this structure."]}, "run_times": {"this_property": ["HSE06 single point with band energies (10 atoms, 4×4×4 k-mesh, bands at 1 k-point, spin-polarised): 31 s on 16 vCPUs (Intel Xeon)."]}}